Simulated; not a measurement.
{"formula": "Hf2TaVGe2", "space_group": "Immm", "property": "electric field gradients and quadrupole couplings", "method": {"name": "r²SCAN", "program": "dft", "known_error": "In our tests on 74 crystals, 83 quadrupole couplings of various elements lay typically 10% from the measured ones, and within 25% four times in five, though small ones can be far off."}, "notes": ["The gradients are for atoms at rest. Vzz is the tensor's principal value of largest size. A coupling is the size of eQVzz/h, for the isotope's tabulated quadrupole moment Q (Stone, IAEA, INDC(NDS)-0833, 2021).", "Spin–orbit coupling is left out, which can move the gradients at and beside Hf and Ta. In our tests it moved some heavy elements' by next to nothing, and Bi's in Bi₂Se₃ by over half."], "caution": "Some of these results are doubtful; see the notes after them.", "structure": {"cell": {"a": 3.648, "b": 3.889, "c": 14.589}, "sites": [["Hf", "4i", 0, 0, 0.1772], ["Ta", "2b", 0, 0.5, 0.5], ["V", "2d", 0.5, 0, 0.5], ["Ge", "4i", 0, 0, 0.3682]], "relaxed_in": "r²SCAN", "starting_structure": "a calculated one from the Open Quantum Materials Database"}, "values": {"sites": {"Hf": {"Vzz_1e21_V_per_m2": -14.3, "asymmetry": 0.36, "isotope": "177Hf", "quadrupole_coupling_size_MHz": 1167, "highest_NQR_line_MHz": 247}, "Ta": {"Vzz_1e21_V_per_m2": -12.7, "asymmetry": 0.26, "isotope": "181Ta", "quadrupole_coupling_size_MHz": 971, "highest_NQR_line_MHz": 207}, "V": {"Vzz_1e21_V_per_m2": -3.81, "asymmetry": 0.28, "Vzz_axis": "along b", "isotope": "51V", "quadrupole_coupling_size_MHz": 4.79, "highest_NQR_line_MHz": 1.02}, "Ge": {"Vzz_1e21_V_per_m2": 2.05, "asymmetry": 0.02, "isotope": "73Ge", "quadrupole_coupling_size_MHz": 9.72, "highest_NQR_line_MHz": 1.62}}}, "ground_state": {"method": "r²SCAN", "program": "dft", "energy_above_hull_meV_per_atom": 0, "magnetic_order": "none"}, "notes_on_the_results": {"notes": ["By Löwdin's projections, V's d orbitals hold 3.97 electrons, and dxy + dx²−y² − (dxz + dyz)/2 − dz² is −0.16, with z along the axis of Vzz. These counts move charge from anions to cations, so they compare only between sites with like neighbours, and to about 0.03 electron. A positive imbalance makes Vzz more positive, but uneven p orbitals, which aren't counted, often outweigh it.", "At Hf, Ta and Ge, a coarser mesh of k-points may change the gradient by up to a quarter, or by 0.04 × 10²¹ V/m² where it is small."]}, "run_times": {"this_property": ["r²SCAN single point with electric field gradients, 2 runs (6 atoms): 14 s (1,944 k-points) and 26 s (4,096 k-points) on 16 vCPUs (AMD EPYC).", "r²SCAN single point (6 atoms, 1,125 k-points): 36 s on 4 vCPUs (AMD EPYC).", "Together these used 13 vCPU-minutes."]}}